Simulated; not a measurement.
{"formula": "C10H10AuN2S8", "space_group": "P-1", "property": "Mössbauer parameters", "of": {"nucleus": "197Au"}, "method": {"name": "r²SCAN+rVV10", "program": "dft", "known_error": "Those of linear gold(I) were 11 to 38% too small, and those of square-planar gold(III) up to 1.9 mm/s off, most of all where the measured one is near zero."}, "notes": ["Spin–orbit coupling is left out, which can move the gradients at and beside Au. In our tests it moved some heavy elements' by next to nothing, and Bi's in Bi₂Se₃ by over half.", "The line was fitted to shifts from −1.47 to +2.45 mm/s, so one outside that range may be further off."], "caution": "The crystal's structure or ground state is in some doubt; see the notes after the results.", "values": {"sites": {"Au": {"isomer_shift_mm_per_s": null, "quadrupole_splitting_mm_per_s": 1.66, "Vzz_1e21_V_per_m2": 14.9, "asymmetry": 0.55, "Vzz_axis": "at 88° to its shortest bond (to S)"}}}, "structure": {"cell": {"a": 7.469, "b": 7.887, "c": 15.054, "alpha": 89.57, "beta": 86.41, "gamma": 66.15}, "sites": [["N", "2i", 0.2001, 0.0763, 0.1906], ["N", "2i", 0.2854, 0.5829, 0.7336], ["H", "2i", 0.1043, 0.7061, 0.0008], ["H", "2i", 0.1328, 0.6199, 0.1625], ["H", "2i", 0.1505, 0.1303, 0.7712], ["H", "2i", 0.1371, 0.0508, 0.9304], ["H", "2i", 0.2622, 0.7854, 0.0543], ["H", "2i", 0.2773, 0.8502, 0.8652], ["H", "2i", 0.36, 0.5895, 0.9815], ["H", "2i", 0.39, 0.4964, 0.1425], ["H", "2i", 0.4103, 0.0227, 0.7642], ["H", "2i", 0.3967, 0.9547, 0.93], ["Au", "2i", 0.2425, 0.8296, 0.4622], ["C", "2i", 0.2139, 0.0251, 0.2771], ["C", "2i", 0.2184, 0.234, 0.1811], ["C", "2i", 0.2427, 0.1448, 0.3366], ["C", "2i", 0.237, 0.5167, 0.5881], ["C", "2i", 0.2434, 0.6625, 0.032], ["C", "2i", 0.249, 0.5431, 0.1121], ["C", "2i", 0.2663, 0.6366, 0.6474], ["C", "2i", 0.273, 0.4226, 0.7426], ["C", "2i", 0.2727, 0.9825, 0.889], ["C", "2i", 0.281, 0.0968, 0.8087], ["S", "2i", 0.1991, 0.8207, 0.3106], ["S", "2i", 0.2091, 0.3398, 0.0798], ["S", "2i", 0.2018, 0.5542, 0.4776], ["S", "2i", 0.2367, 0.3254, 0.6442], ["S", "2i", 0.2562, 0.3301, 0.2793], ["S", "2i", 0.2759, 0.1089, 0.4475], ["S", "2i", 0.288, 0.8375, 0.6135], ["S", "2i", 0.292, 0.3129, 0.8433]], "relaxed_in": "r²SCAN+rVV10", "starting_structure": "a measured one from the Crystallography Open Database"}, "ground_state": {"method": "r²SCAN+rVV10", "program": "dft", "energy_above_hull_meV_per_atom": 201, "magnetic_order": "none"}, "notes_on_the_results": {"notes": ["The parameters are for atoms at rest. Velocities are for the γ ray of 77.3 keV. The splitting has the sign of eQVzz, for the ground level's tabulated quadrupole moment Q of +547 mb (Stone, IAEA, INDC(NDS)-0833, 2021).", "At Au the isomer shift comes out as +2.91 mm/s.", "By Löwdin's projections in the DFT code, Au's d orbitals hold 9.32 electrons, and dxy + dx²−y² − (dxz + dyz)/2 − dz² is −0.48, with z along the axis of Vzz. These counts move charge from anions to cations, so they compare only between sites with like neighbours, and to about 0.03 electron. A positive imbalance makes Vzz more positive, but uneven p orbitals, which aren't counted, often outweigh it.", "The isomer shift is against a source in Pt, from the density at the nucleus by a straight line that is fitted to the measured shifts of 12 sites. It misses those by nearly a fifth of their range, so the shift isn't given as a value.", "The remaining notes are on the crystal's structure and ground state.", "In r²SCAN+rVV10, a gap as narrow as this crystal's is often half the real one, or less."]}, "run_times": {"this_property": ["r²SCAN+rVV10 single point with electric field gradients (62 atoms, 60 k-points): 2.0 min on 4 vCPUs (Intel Xeon).", "r²SCAN+rVV10 single point (62 atoms, 60 k-points): 2.1 min on 16 vCPUs (Intel Xeon).", "Together these used 42 vCPU-minutes."]}}